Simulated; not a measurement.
{"material": "amorphous SiO₂/largely crystalline HfO₂ with an oxide layer of 75% P and 25% Al", "family": "dipole layers between amorphous silica and largely crystalline hafnia", "design": {"dopant": "P", "codopant": "Al", "share": 25}, "added_cations_1e14_per_cm2": {"Al": 1.81, "P": 5.44}, "method": "Learned potentials made this structure. NEP89 quenched the two films, and PET-MAD relaxed them, and then, with every mass set to 25 u, melted the middle of the stack at 5000 K, held it at 3200 K for 4.5 ps, cooled it to 1400 K in 9 ps and then to 100 K, and relaxed it. r²SCAN at 500 eV (PAW, Γ point, dipole correction) then relaxed it for up to 12 steps, towards 0.12 eV/Å. Atoms tagged 0 stayed where the potentials put them, and those tagged 2 moved as one body. The undoped stacks' and crystalline oxides' values were calculated beforehand in the DFT code, with the same PAW files. A threshold shift is the vacuum step of a blank, which is the same stack with a layer of HfO₂, less this stack's. In trials with P alone, no chain of bonds joined the silica to the hafnia in 3 of 16 cells. The shift of such a cell is that of two separate faces with the oxide between them, and not of a bonded gate stack.", "check_against_measurements": "This method missed its check: for six elements, differences between mean shifts were 0.32 V off, where 0.25 was allowed and predicting no change gives 0.44. That supports a large change's direction, and not its size. The other quantities are unchecked. Measured with Al alone, in other stacks: +40 mV for each 10¹⁴/cm² (Suarez-Segovia et al., IEEE Electron Device Letters), and +0.12 V for 0.56 nm of its oxide (Zheng et al., IEEE Transactions on Electron Devices, 2022). No measured shift was compared for P.", "limits": "There is no silicon channel, gate metal or fixed charge, and the layer was put at the interface by hand. The potentials have no explicit long-range electrostatics. PET-MAD's energies favour large dipoles more than r²SCAN's do, so it probably exaggerates differences between layers. The slab's free faces can set its gap. The melt's height is fixed by an assumed volume for each oxide, which the added thickness mostly repeats.", "note": "This is one small glass. Its step scatters from glass to glass by 0.6 to 1.2 V, depending on the layer, so only the mean of many is a prediction. A state's shares are as the DFT code divides it among the atoms, and another division would give other shares.", "zero_of_the_shifts": "The blank only adds HfO₂ to HfO₂, which should shift nothing, yet its vacuum step lies 0.26 ± 0.05 V from that of the stack with no layer, for an unknown cause. So the zero of these shifts is unsure by about that much, and those from the blank were mostly more negative than the measured ones.", "threshold_shift_of_all_cells_V": {"mean": -0.291, "standard_error": 0.093, "cells": 126, "mean_from_the_stack_with_no_layer": -0.027}, "r2SCAN": {"vacuum_step_hafnia_less_silica_eV": -0.17, "slab_gap_eV": 4.274, "highest_filled_state_shares": {"Si": 0.0, "O": 0.95, "Hf": 0.04, "Al": 0.01, "P": 0.01}, "lowest_empty_state_shares": {"Si": 0.0, "O": 0.38, "Hf": 0.62, "Al": 0.0, "P": 0.0}, "threshold_shift_V": -0.227, "largest_force_left_eV_per_angstrom": 0.081, "dopants": {"Al": {"effective_coordination_number": 3.89, "oxygen_bond_angstrom": 1.77, "share_of_its_oxygens_on_Si": 0.0, "share_of_its_oxygens_on_Hf": 0.75}, "P": {"effective_coordination_number": 3.93, "oxygen_bond_angstrom": 1.531, "share_of_its_oxygens_on_Si": 0.25, "share_of_its_oxygens_on_Hf": 0.62}}, "Si_O_Si_bridges": 44, "oxygens_on_one_Si": 8, "O_O_bonds": 0}, "structure_from_the_learned_potentials": {"cell_angstrom": [10.5, 10.5, 31.0], "elements": "Si O O Si Si Si Si O O Si Si O Si O O O O O O Si O O Si O O O O Si O Si O Si O O O O O O Si O O O Si O Si O Si Si O Si O Si Si O O Si O O O O O O O Si O Si O O O O O O O O O O Hf O O O O O O Hf Hf O Hf Hf Hf Hf O Hf O O Hf Hf Hf O O O O O O Hf Hf O O O O O O O Hf O O Hf O O O O O Hf O Hf O O O O O O O Hf O Hf O Hf Hf O O O Hf O Hf Hf Al O O O O O O O O O P P O O P O O O O O P O P O Al P", "tags": "11100111110010101000110110011010100010101011100001110010100110110111010111121121121111111211121121112122112111212211122121112212122112112111221111111111111111111111111111", "positions_angstrom": [[8.449, 0.179, 13.313], [4.594, 4.93, 10.413], [3.062, 8.977, 11.656], [3.596, 3.694, 6.636], [5.059, 10.08, 8.456], [7.917, 4.748, 12.004], [2.064, 5.768, 12.68], [8.529, 9.989, 11.869], [9.2, 1.575, 13.186], [1.837, 8.685, 12.631], [6.963, 6.134, 8.224], [6.933, 4.547, 8.514], [9.879, 9.624, 11.03], [4.485, 0.013, 5.246], [6.352, 5.13, 12.361], [4.47, 0.942, 7.76], [2.451, 8.781, 14.123], [0.477, 1.61, 7.903], [4.698, 9.013, 7.309], [1.615, 8.083, 7.095], [5.819, 0.789, 17.021], [9.944, 5.898, 9.395], [4.222, 6.594, 6.589], [0.317, 2.609, 11.3], [7.916, 3.692, 10.762], [10.227, 4.294, 7.246], [6.672, 10.283, 8.623], [4.592, 8.839, 11.258], [3.693, 5.787, 12.729], [5.058, 1.201, 6.243], [9.03, 4.055, 12.988], [3.952, 9.093, 5.845], [10.113, 0.101, 9.77], [4.401, 7.62, 5.309], [2.312, 8.982, 5.886], [0.42, 6.954, 7.023], [9.512, 5.611, 16.351], [8.428, 6.353, 7.521], [4.325, 3.472, 9.746], [5.656, 6.439, 7.332], [0.606, 9.617, 12.117], [4.059, 3.789, 8.184], [3.708, 8.421, 15.136], [3.118, 2.749, 10.592], [7.157, 3.233, 9.414], [4.502, 2.638, 5.792], [7.608, 0.792, 7.724], [0.862, 3.185, 7.72], [8.03, 2.126, 8.595], [8.862, 6.805, 10.232], [10.06, 7.154, 18.192], [1.609, 3.402, 10.679], [9.959, 5.845, 7.762], [2.048, 3.235, 6.62], [9.604, 8.202, 10.365], [10.395, 0.1, 8.157], [7.325, 6.924, 9.609], [1.39, 3.783, 9.147], [3.802, 5.15, 5.988], [4.536, 9.561, 9.837], [4.529, 1.087, 13.583], [8.996, 0.065, 7.295], [0.931, 2.893, 13.702], [4.984, 5.782, 11.725], [0.916, 9.347, 7.896], [10.08, 2.829, 12.75], [5.705, 2.614, 9.834], [5.144, 7.33, 11.27], [6.688, 1.162, 6.408], [1.646, 4.761, 11.523], [2.917, 7.122, 7.504], [8.638, 6.156, 11.681], [6.458, 8.266, 21.745], [1.253, 3.692, 21.139], [6.459, 8.126, 17.514], [6.71, 0.277, 25.754], [7.83, 4.377, 16.633], [0.201, 0.886, 15.871], [8.64, 6.054, 24.114], [0.19, 2.23, 18.472], [4.25, 2.09, 18.503], [9.904, 4.013, 23.373], [5.603, 10.073, 19.508], [7.412, 2.907, 19.806], [9.585, 7.912, 19.987], [8.549, 4.221, 18.76], [10.11, 0.732, 19.753], [5.73, 6.076, 21.035], [0.194, 2.392, 22.476], [5.238, 5.854, 24.623], [9.047, 7.604, 22.001], [5.518, 2.356, 22.779], [3.5, 7.588, 22.194], [3.55, 9.445, 24.582], [7.001, 10.061, 21.007], [10.302, 5.96, 22.773], [7.576, 7.632, 23.408], [3.554, 10.23, 21.717], [8.04, 0.979, 19.161], [6.14, 1.585, 20.898], [6.622, 4.855, 25.598], [6.41, 4.217, 20.963], [0.342, 7.555, 23.878], [5.47, 9.896, 24.563], [2.623, 8.608, 20.726], [0.756, 8.416, 21.239], [7.384, 2.72, 23.664], [9.051, 10.15, 21.257], [4.914, 6.975, 19.167], [6.268, 6.034, 22.925], [1.962, 2.517, 23.498], [0.739, 4.977, 18.132], [2.714, 0.589, 23.326], [6.036, 7.924, 24.734], [9.276, 2.634, 20.822], [4.577, 4.967, 15.792], [3.816, 2.355, 21.577], [6.355, 0.309, 22.946], [4.596, 4.141, 23.6], [0.29, 8.97, 16.167], [3.483, 6.585, 25.126], [2.895, 4.151, 22.278], [3.792, 5.239, 20.675], [1.656, 8.603, 17.656], [8.518, 9.311, 24.025], [9.862, 0.845, 23.469], [9.338, 9.81, 14.38], [8.875, 2.441, 25.703], [10.101, 5.844, 20.686], [1.811, 5.68, 23.091], [4.43, 1.331, 24.15], [10.361, 4.109, 19.676], [1.109, 3.577, 16.029], [8.152, 0.97, 24.584], [2.324, 7.283, 19.172], [10.156, 9.347, 22.837], [8.276, 4.096, 24.799], [0.174, 9.516, 18.933], [0.938, 0.873, 21.278], [7.202, 6.568, 19.565], [2.433, 7.713, 23.881], [1.429, 9.644, 23.63], [4.105, 0.828, 20.035], [7.088, 10.017, 17.935], [3.422, 5.889, 18.993], [6.942, 0.266, 13.913], [8.849, 2.816, 16.221], [1.298, 5.297, 14.079], [4.712, 2.86, 16.161], [1.36, 7.166, 12.373], [3.666, 5.07, 17.535], [1.361, 6.773, 16.599], [3.229, 8.979, 16.575], [8.646, 10.169, 16.698], [6.273, 6.884, 18.36], [5.415, 10.435, 13.609], [2.818, 9.966, 19.2], [6.488, 4.603, 15.251], [9.885, 10.103, 15.806], [7.969, 8.937, 19.441], [6.474, 3.023, 17.925], [5.045, 9.294, 14.63], [4.158, 6.88, 15.212], [6.252, 5.7, 17.431], [0.161, 6.091, 17.229], [3.163, 3.882, 14.607], [5.268, 2.182, 17.346], [5.579, 9.68, 12.234], [10.442, 2.416, 16.704], [1.666, 3.882, 14.661]]}, "structure_after_r2SCAN": {"cell_angstrom": [10.5, 10.5, 31.0], "elements": "Si O O Si Si Si Si O O Si Si O Si O O O O O O Si O O Si O O O O Si O Si O Si O O O O O O Si O O O Si O Si O Si Si O Si O Si Si O O Si O O O O O O O Si O Si O O O O O O O O O O Hf O O O O O O Hf Hf O Hf Hf Hf Hf O Hf O O Hf Hf Hf O O O O O O Hf Hf O O O O O O O Hf O O Hf O O O O O Hf O Hf O O O O O O O Hf O Hf O Hf Hf O O O Hf O Hf Hf Al O O O O O O O O O P P O O P O O O O O P O P O Al P", "tags": "11100111110010101000110110011010100010101011100001110010100110110111010111121121121111111211121121112122112111212211122121112212122112112111221111111111111111111111111111", "positions_angstrom": [[8.522, 0.218, 13.441], [4.638, 4.972, 10.421], [3.181, 9.152, 11.83], [3.596, 3.694, 6.636], [5.059, 10.08, 8.456], [7.94, 4.762, 12.012], [2.106, 5.82, 12.696], [8.619, 10.008, 12.004], [9.232, 1.635, 13.27], [1.895, 8.784, 12.696], [6.963, 6.134, 8.224], [6.933, 4.547, 8.514], [9.907, 9.653, 11.07], [4.485, 0.013, 5.246], [6.385, 5.149, 12.389], [4.47, 0.942, 7.76], [2.354, 8.897, 14.242], [0.477, 1.61, 7.903], [4.698, 9.013, 7.309], [1.615, 8.083, 7.095], [5.729, 1.031, 17.332], [9.952, 5.93, 9.392], [4.222, 6.594, 6.589], [0.382, 2.649, 11.397], [7.938, 3.706, 10.768], [10.227, 4.294, 7.246], [6.672, 10.283, 8.623], [4.661, 8.892, 11.321], [3.733, 5.75, 12.789], [5.058, 1.201, 6.243], [9.052, 4.099, 13.013], [3.952, 9.093, 5.845], [10.109, 0.108, 9.778], [4.401, 7.62, 5.309], [2.312, 8.982, 5.886], [0.42, 6.954, 7.023], [9.399, 5.865, 16.621], [8.428, 6.353, 7.521], [4.347, 3.514, 9.755], [5.656, 6.439, 7.332], [0.666, 9.669, 12.11], [4.059, 3.789, 8.184], [3.618, 8.582, 15.261], [3.138, 2.809, 10.61], [7.17, 3.241, 9.424], [4.502, 2.638, 5.792], [7.608, 0.792, 7.724], [0.862, 3.185, 7.72], [8.03, 2.126, 8.595], [8.868, 6.832, 10.235], [9.91, 7.367, 18.493], [1.629, 3.454, 10.699], [9.959, 5.845, 7.762], [2.048, 3.235, 6.62], [9.589, 8.236, 10.405], [10.395, 0.1, 8.157], [7.329, 6.933, 9.604], [1.39, 3.783, 9.147], [3.802, 5.15, 5.988], [4.573, 9.538, 9.854], [4.68, 1.197, 13.548], [8.996, 0.065, 7.295], [0.932, 3.011, 13.836], [5.009, 5.793, 11.767], [0.916, 9.347, 7.896], [10.122, 2.884, 12.834], [5.714, 2.633, 9.839], [5.139, 7.355, 11.34], [6.688, 1.162, 6.408], [1.664, 4.832, 11.522], [2.917, 7.122, 7.504], [8.656, 6.166, 11.674], [6.321, 8.526, 22.056], [1.117, 3.932, 21.449], [6.364, 8.386, 17.828], [6.556, 0.519, 26.066], [7.723, 4.629, 16.942], [0.075, 1.168, 16.104], [8.486, 6.296, 24.426], [0.087, 2.467, 18.744], [4.118, 2.309, 18.798], [9.75, 4.255, 23.685], [5.525, 10.329, 19.812], [7.304, 3.145, 20.11], [9.472, 8.125, 20.29], [8.428, 4.47, 19.07], [10.005, 0.958, 20.047], [5.615, 6.308, 21.332], [0.036, 2.638, 22.788], [5.084, 6.096, 24.936], [8.891, 7.842, 22.304], [5.365, 2.603, 23.101], [3.324, 7.857, 22.49], [3.397, 9.687, 24.894], [6.891, 10.296, 21.326], [10.149, 6.204, 23.092], [7.423, 7.874, 23.72], [3.389, 10.488, 22.006], [7.948, 1.235, 19.424], [6.025, 1.837, 21.207], [6.469, 5.097, 25.91], [6.325, 4.474, 21.27], [0.189, 7.797, 24.19], [5.316, 10.138, 24.876], [2.458, 8.872, 21.024], [0.605, 8.636, 21.563], [7.23, 2.962, 23.976], [8.929, 10.429, 21.57], [4.814, 7.218, 19.461], [6.098, 6.292, 23.227], [1.808, 2.759, 23.811], [0.609, 5.192, 18.389], [2.561, 0.831, 23.638], [5.882, 8.166, 25.046], [9.16, 2.878, 21.112], [4.456, 5.168, 16.075], [3.689, 2.608, 21.885], [6.202, 0.551, 23.259], [4.442, 4.383, 23.913], [0.255, 9.276, 16.515], [3.33, 6.827, 25.438], [2.742, 4.391, 22.6], [3.68, 5.49, 20.982], [1.655, 8.865, 17.921], [8.365, 9.553, 24.337], [9.709, 1.087, 23.781], [9.41, 9.968, 14.597], [8.721, 2.683, 26.015], [9.978, 6.071, 20.991], [1.657, 5.922, 23.404], [4.277, 1.573, 24.462], [10.252, 4.348, 19.962], [0.906, 3.854, 16.137], [7.999, 1.212, 24.897], [2.226, 7.525, 19.468], [10.005, 9.588, 23.156], [8.123, 4.338, 25.111], [0.127, 9.742, 19.26], [0.821, 1.124, 21.583], [7.105, 6.842, 19.879], [2.28, 7.954, 24.194], [1.275, 9.886, 23.942], [4.02, 1.066, 20.344], [7.031, 10.275, 18.219], [3.329, 6.136, 19.293], [7.004, 0.23, 14.023], [8.718, 3.055, 16.566], [1.264, 5.432, 14.082], [4.58, 3.066, 16.461], [1.513, 7.256, 12.346], [3.558, 5.325, 17.825], [1.242, 7.026, 16.898], [3.167, 9.154, 16.712], [8.534, 10.376, 16.883], [6.179, 7.142, 18.668], [5.476, 10.485, 13.646], [2.77, 10.176, 19.45], [6.37, 4.829, 15.562], [9.819, 10.349, 16.056], [7.89, 9.208, 19.741], [6.328, 3.279, 18.244], [4.964, 9.408, 14.675], [4.039, 7.034, 15.359], [6.164, 5.96, 17.74], [0.039, 6.34, 17.516], [3.066, 4.059, 14.868], [5.15, 2.413, 17.653], [5.689, 9.699, 12.287], [10.337, 2.684, 16.973], [1.573, 4.066, 14.8]]}, "run_times": ["melt and quench of 2 cells with the learned potential PET-MAD, 64 runs (170 atoms): 2,314 to 6,516 s each on 4 vCPUs (AMD EPYC, Intel Xeon).", "r²SCAN relaxation, 128 runs (170 atoms): 113 to 1,440 s each on 16 vCPUs (AMD EPYC, Intel Xeon).", "HSE06 single point, 3 runs (170 atoms): 576 to 967 s each on 16 vCPUs (AMD EPYC, Intel Xeon)."]}